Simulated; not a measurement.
{"material": "amorphous SiO₂/largely crystalline HfO₂ with an oxide layer of 50% Hg and 50% Mo", "family": "dipole layers between amorphous silica and largely crystalline hafnia", "design": {"dopant": "Mo", "codopant": "Hg", "share": 50}, "added_cations_1e14_per_cm2": {"Hg": 3.63, "Mo": 3.63}, "method": "Learned potentials made this structure. NEP89 quenched the two films, and PET-MAD relaxed them, and then, with every mass set to 25 u, melted the middle of the stack at 5000 K, held it at 3200 K for 4.5 ps, cooled it to 1400 K in 9 ps and then to 100 K, and relaxed it. r²SCAN at 500 eV (PAW, Γ point, dipole correction) then relaxed it for up to 12 steps, towards 0.12 eV/Å. Atoms tagged 0 stayed where the potentials put them, and those tagged 2 moved as one body. The undoped stacks' and crystalline oxides' values were calculated beforehand in the DFT code, with the same PAW files. A threshold shift is the vacuum step of a blank, which is the same stack with a layer of HfO₂, less this stack's.", "check_against_measurements": "This method missed its check: for six elements, differences between mean shifts were 0.32 V off, where 0.25 was allowed and predicting no change gives 0.44. That supports a large change's direction, and not its size. The other quantities are unchecked. No measured shift was compared for Hg. No measured shift was compared for Mo.", "limits": "There is no silicon channel, gate metal or fixed charge, and the layer was put at the interface by hand. The potentials have no explicit long-range electrostatics. PET-MAD's energies favour large dipoles more than r²SCAN's do, so it probably exaggerates differences between layers. The slab's free faces can set its gap. The melt's height is fixed by an assumed volume for each oxide, which the added thickness mostly repeats.", "note": "This is one small glass. Its step scatters from glass to glass by 0.6 to 1.2 V, depending on the layer, so only the mean of many is a prediction. A state's shares are as the DFT code divides it among the atoms, and another division would give other shares.", "zero_of_the_shifts": "The blank only adds HfO₂ to HfO₂, which should shift nothing, yet its vacuum step lies 0.26 ± 0.05 V from that of the stack with no layer, for an unknown cause. So the zero of these shifts is unsure by about that much, and those from the blank were mostly more negative than the measured ones.", "threshold_shift_of_all_cells_V": {"mean": -0.669, "standard_error": 0.073, "cells": 98, "mean_from_the_stack_with_no_layer": -0.416}, "r2SCAN": {"vacuum_step_hafnia_less_silica_eV": -1.109, "slab_gap_eV": 0.222, "highest_filled_state_shares": {"O": 0.95, "Si": 0.0, "Hf": 0.04, "Mo": 0.0, "Hg": 0.0}, "lowest_empty_state_shares": {"O": 0.89, "Si": 0.0, "Hf": 0.03, "Mo": 0.0, "Hg": 0.08}, "threshold_shift_V": -0.462, "largest_force_left_eV_per_angstrom": 1.384, "dopants": {"Hg": {"effective_coordination_number": 1.93, "oxygen_bond_angstrom": 2.151, "share_of_its_oxygens_on_Si": 0.56, "share_of_its_oxygens_on_Hf": 0.22}, "Mo": {"effective_coordination_number": 3.94, "oxygen_bond_angstrom": 1.785, "share_of_its_oxygens_on_Si": 0.06, "share_of_its_oxygens_on_Hf": 0.5}}, "Si_O_Si_bridges": 45, "oxygens_on_one_Si": 6, "O_O_bonds": 0}, "structure_from_the_learned_potentials": {"cell_angstrom": [10.5, 10.5, 30.0], "elements": "O Si Si O O Si Si O O Si O O O O O O Si Si O O O O O Si O O O O O Si O O Si Si Si O O O O O Si O Si O O Si O Si O O O O O O Si Si Si O Si O Si O O O O O Si Si Si O O O O O O O Hf O O Hf Hf O Hf O Hf O O Hf O O O Hf O O Hf O Hf O O Hf O O O O Hf O O O Hf Hf O O O Hf O Hf O Hf O O O Hf O Hf O Hf O O O Hf O O Hf O O Hf O Hf O O O Hf O O O O Mo Mo O O Hg O O O Hg O Mo O O O Mo O Hg O O Hg O O", "tags": "011101101001001000001100111100000101100011010011010001100011010011011000122121121211212112122221111211222212211222212111211221121211122122112122111111111111111111111111", "positions_angstrom": [[3.617, 1.126, 7.399], [0.159, 0.638, 11.423], [7.928, 0.809, 11.877], [7.949, 0.739, 10.242], [2.63, 7.328, 5.573], [8.659, 6.733, 13.773], [3.032, 1.204, 11.394], [6.095, 4.151, 5.81], [8.289, 8.094, 14.613], [1.507, 3.139, 6.195], [9.418, 0.23, 6.027], [2.104, 8.258, 10.097], [2.141, 4.634, 5.956], [0.182, 6.115, 6.018], [5.977, 2.8, 10.161], [10.441, 2.784, 5.863], [6.279, 2.517, 6.0], [1.749, 6.162, 6.349], [7.219, 9.412, 6.878], [8.988, 1.961, 7.949], [3.461, 10.168, 11.521], [9.43, 1.35, 12.292], [2.459, 2.173, 5.299], [8.832, 9.543, 6.979], [5.819, 4.312, 12.282], [4.408, 7.895, 11.267], [8.96, 5.374, 14.531], [2.009, 8.285, 12.732], [9.32, 8.074, 6.583], [2.61, 7.685, 8.668], [4.846, 8.746, 6.34], [6.202, 2.205, 7.599], [6.778, 5.261, 6.8], [8.658, 9.577, 14.073], [9.443, 6.507, 6.955], [0.001, 1.351, 9.949], [6.699, 1.732, 12.36], [1.699, 2.822, 7.79], [9.465, 6.393, 8.586], [7.808, 2.2, 5.548], [0.639, 8.199, 13.654], [6.224, 6.221, 10.491], [3.26, 8.761, 6.116], [7.393, 6.522, 12.769], [5.09, 1.649, 5.283], [9.194, 1.832, 6.325], [2.862, 1.584, 9.846], [2.963, 8.631, 11.475], [9.324, 9.931, 8.478], [8.252, 4.525, 11.26], [3.969, 6.852, 8.982], [2.619, 8.9, 7.594], [6.53, 4.688, 8.3], [10.469, 9.564, 11.178], [5.642, 2.799, 11.743], [3.077, 2.262, 8.426], [6.088, 8.315, 7.246], [6.265, 6.781, 6.755], [6.963, 5.381, 11.702], [1.542, 1.256, 12.066], [3.602, 1.123, 5.768], [4.128, 2.22, 12.03], [8.343, 5.433, 6.456], [1.749, 6.509, 7.956], [7.833, 9.903, 12.685], [9.701, 6.17, 17.244], [5.746, 3.326, 8.677], [9.165, 0.919, 9.166], [5.204, 7.33, 9.948], [5.972, 8.356, 8.878], [3.092, 10.142, 5.266], [4.138, 3.494, 8.527], [6.945, 6.457, 17.116], [0.281, 7.908, 22.711], [0.33, 9.659, 24.665], [3.318, 2.972, 14.9], [1.696, 9.657, 23.19], [4.124, 6.255, 20.775], [4.972, 7.933, 15.796], [6.945, 2.65, 23.209], [0.166, 8.016, 20.518], [5.534, 0.905, 22.721], [7.899, 2.714, 19.416], [3.787, 1.806, 17.755], [9.536, 4.401, 24.301], [1.588, 1.868, 16.469], [8.389, 9.655, 24.731], [0.052, 4.422, 20.542], [9.34, 0.916, 18.69], [8.056, 4.4, 22.922], [7.358, 2.614, 17.301], [6.945, 6.151, 23.209], [3.132, 9.655, 24.725], [8.39, 6.154, 24.731], [1.696, 2.656, 23.188], [9.28, 4.195, 18.88], [5.356, 7.853, 20.597], [4.218, 2.426, 20.592], [8.164, 0.154, 15.186], [6.948, 9.652, 23.204], [6.738, 9.383, 17.427], [9.439, 2.578, 20.79], [5.575, 2.65, 24.681], [5.529, 4.4, 22.722], [1.695, 6.157, 23.19], [2.811, 7.908, 22.907], [6.6, 6.111, 21.19], [8.059, 7.902, 22.917], [9.535, 7.903, 24.301], [5.396, 4.527, 20.58], [1.35, 9.717, 21.114], [5.53, 7.896, 22.722], [8.389, 2.65, 24.734], [9.537, 0.904, 24.3], [5.576, 6.149, 24.681], [0.661, 7.537, 17.127], [0.279, 4.406, 22.709], [5.371, 0.748, 20.659], [2.107, 6.272, 17.264], [6.809, 0.89, 19.262], [0.332, 2.656, 24.666], [2.768, 2.817, 19.311], [6.702, 2.75, 21.092], [4.278, 4.404, 24.303], [5.574, 9.653, 24.672], [2.714, 6.147, 19.186], [1.434, 6.162, 21.008], [2.813, 0.905, 22.905], [9.391, 9.732, 20.712], [4.278, 7.904, 24.303], [4.503, 7.469, 18.563], [9.457, 6.209, 20.494], [0.147, 0.864, 20.606], [2.809, 4.409, 22.907], [0.331, 6.154, 24.667], [7.926, 9.594, 19.293], [0.284, 0.91, 22.709], [4.279, 0.903, 24.301], [1.464, 4.395, 19.113], [1.507, 2.635, 21.045], [8.062, 0.903, 22.914], [8.293, 6.127, 18.786], [3.132, 2.656, 24.717], [3.132, 6.158, 24.722], [1.493, 7.892, 19.034], [5.597, 1.426, 15.564], [3.739, 1.603, 15.95], [0.258, 1.026, 17.284], [9.578, 2.063, 16.248], [6.984, 7.761, 19.359], [9.8, 4.087, 12.593], [6.785, 9.611, 21.102], [0.951, 7.684, 15.129], [4.345, 9.63, 20.397], [9.693, 4.264, 16.334], [9.422, 8.156, 18.707], [7.4, 1.78, 15.754], [7.666, 2.962, 14.593], [6.85, 4.514, 19.182], [1.3, 1.255, 18.89], [5.809, 7.832, 17.255], [0.368, 9.858, 16.844], [9.942, 7.912, 9.933], [3.179, 0.121, 15.367], [3.976, 4.447, 19.039], [1.444, 3.485, 13.912], [10.042, 7.181, 12.916], [10.281, 9.616, 13.841]]}, "structure_after_r2SCAN": {"cell_angstrom": [10.5, 10.5, 30.0], "elements": "O Si Si O O Si Si O O Si O O O O O O Si Si O O O O O Si O O O O O Si O O Si Si Si O O O O O Si O Si O O Si O Si O O O O O O Si Si Si O Si O Si O O O O O Si Si Si O O O O O O O Hf O O Hf Hf O Hf O Hf O O Hf O O O Hf O O Hf O Hf O O Hf O O O O Hf O O O Hf Hf O O O Hf O Hf O Hf O O O Hf O Hf O Hf O O O Hf O O Hf O O Hf O Hf O O O Hf O O O O Mo Mo O O Hg O O O Hg O Mo O O O Mo O Hg O O Hg O O", "tags": "011101101001001000001100111100000101100011010011010001100011010011011000122121121211212112122221111211222212211222212111211221121211122122112122111111111111111111111111", "positions_angstrom": [[3.617, 1.126, 7.399], [0.173, 0.618, 11.411], [7.941, 0.81, 11.856], [7.952, 0.741, 10.229], [2.63, 7.328, 5.573], [8.753, 6.795, 13.763], [3.062, 1.203, 11.376], [6.095, 4.151, 5.81], [8.344, 8.143, 14.597], [1.507, 3.139, 6.195], [9.418, 0.23, 6.027], [2.132, 8.276, 10.098], [2.141, 4.634, 5.956], [0.182, 6.115, 6.018], [5.997, 2.799, 10.157], [10.441, 2.784, 5.863], [6.279, 2.517, 6.0], [1.749, 6.162, 6.349], [7.219, 9.412, 6.878], [8.988, 1.961, 7.949], [3.542, 10.179, 11.477], [9.445, 1.339, 12.273], [2.459, 2.173, 5.299], [8.832, 9.543, 6.979], [5.894, 4.306, 12.275], [4.434, 7.88, 11.267], [9.214, 5.46, 14.558], [2.063, 8.344, 12.722], [9.32, 8.074, 6.583], [2.61, 7.685, 8.668], [4.846, 8.746, 6.34], [6.202, 2.205, 7.599], [6.778, 5.261, 6.8], [8.688, 9.639, 14.037], [9.443, 6.507, 6.955], [0.01, 1.333, 9.944], [6.72, 1.728, 12.361], [1.699, 2.822, 7.79], [9.465, 6.393, 8.586], [7.808, 2.2, 5.548], [0.684, 8.287, 13.6], [6.255, 6.242, 10.516], [3.26, 8.761, 6.116], [7.514, 6.44, 12.799], [5.09, 1.649, 5.283], [9.194, 1.832, 6.325], [2.851, 1.59, 9.844], [3.015, 8.654, 11.451], [9.324, 9.931, 8.478], [8.29, 4.541, 11.139], [3.969, 6.852, 8.982], [2.619, 8.9, 7.594], [6.53, 4.688, 8.3], [10.481, 9.543, 11.17], [5.67, 2.798, 11.734], [3.077, 2.262, 8.426], [6.088, 8.315, 7.246], [6.265, 6.781, 6.755], [7.024, 5.368, 11.677], [1.57, 1.197, 12.058], [3.602, 1.123, 5.768], [4.15, 2.232, 12.01], [8.343, 5.433, 6.456], [1.749, 6.509, 7.956], [7.844, 9.892, 12.654], [9.677, 6.718, 17.551], [5.746, 3.326, 8.677], [9.17, 0.919, 9.157], [5.217, 7.322, 9.938], [5.972, 8.356, 8.878], [3.092, 10.142, 5.266], [4.138, 3.494, 8.527], [7.024, 6.496, 17.189], [0.361, 8.089, 22.621], [0.409, 9.84, 24.576], [3.392, 2.952, 14.723], [1.775, 9.838, 23.101], [4.224, 6.427, 20.701], [5.209, 7.969, 15.653], [7.024, 2.832, 23.12], [0.316, 8.173, 20.473], [5.613, 1.086, 22.631], [7.945, 2.805, 19.29], [3.851, 2.007, 17.67], [9.616, 4.583, 24.212], [1.695, 1.936, 16.3], [8.468, 9.836, 24.641], [0.164, 4.6, 20.493], [9.351, 1.055, 18.632], [8.135, 4.582, 22.833], [7.438, 2.803, 17.192], [7.024, 6.333, 23.119], [3.211, 9.836, 24.636], [8.47, 6.336, 24.641], [1.775, 2.838, 23.098], [9.319, 4.342, 18.704], [5.362, 8.092, 20.515], [4.256, 2.642, 20.501], [8.233, 0.281, 15.099], [7.027, 9.834, 23.115], [6.892, 9.481, 17.3], [9.498, 2.806, 20.637], [5.654, 2.832, 24.592], [5.608, 4.581, 22.633], [1.774, 6.338, 23.101], [2.89, 8.089, 22.817], [6.727, 6.234, 20.967], [8.139, 8.084, 22.828], [9.614, 8.085, 24.211], [5.372, 4.603, 20.507], [1.409, 9.919, 20.99], [5.61, 8.077, 22.633], [8.469, 2.832, 24.645], [9.616, 1.085, 24.21], [5.655, 6.33, 24.592], [0.813, 7.836, 17.066], [0.359, 4.587, 22.62], [5.419, 0.961, 20.591], [2.164, 6.463, 17.174], [6.784, 1.058, 19.114], [0.411, 2.838, 24.577], [2.812, 3.0, 19.187], [6.758, 2.845, 20.997], [4.357, 4.586, 24.214], [5.654, 9.834, 24.582], [2.794, 6.321, 19.084], [1.533, 6.339, 20.92], [2.892, 1.086, 22.815], [9.455, 9.851, 20.56], [4.357, 8.085, 24.214], [4.603, 7.667, 18.457], [9.535, 6.364, 20.447], [0.214, 1.059, 20.496], [2.888, 4.59, 22.817], [0.41, 6.336, 24.578], [7.943, 9.846, 19.178], [0.363, 1.092, 22.619], [4.359, 1.085, 24.212], [1.516, 4.588, 19.019], [1.563, 2.816, 20.946], [8.141, 1.084, 22.825], [8.046, 6.235, 19.082], [3.212, 2.837, 24.628], [3.212, 6.339, 24.633], [1.646, 8.096, 18.986], [5.703, 1.558, 15.529], [3.835, 1.685, 15.876], [0.323, 1.238, 17.112], [9.622, 2.233, 16.189], [7.046, 8.004, 19.318], [9.984, 4.125, 12.264], [6.84, 9.855, 21.003], [0.974, 7.808, 15.098], [4.384, 9.835, 20.314], [9.456, 4.785, 16.463], [9.596, 8.415, 18.639], [7.51, 1.947, 15.649], [7.73, 3.109, 14.464], [6.827, 4.557, 19.124], [1.29, 1.542, 18.755], [5.948, 7.931, 17.162], [0.424, 10.03, 16.786], [9.959, 7.916, 9.902], [3.361, 0.138, 15.412], [4.031, 4.626, 18.938], [1.591, 3.548, 13.648], [10.1, 7.245, 12.895], [10.311, 9.684, 13.798]]}, "run_times": ["melt and quench of 2 cells with the learned potential PET-MAD, 64 runs (168 atoms): 3,523 to 6,731 s each on 4 vCPUs (AMD EPYC, Intel Xeon).", "r²SCAN relaxation, 121 runs (168 atoms): 166 to 1,417 s each on 16 vCPUs (AMD EPYC, Intel Xeon).", "HSE06 single point, 3 runs (168 atoms): 482 to 1,076 s each on 16 vCPUs (AMD EPYC, Intel Xeon)."]}